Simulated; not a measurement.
{"formula": "(C3H6O)(Br2)", "space_group": "C2/c", "property": "electric field gradients and quadrupole couplings", "method": {"name": "r²SCAN+rVV10", "program": "dft", "known_error": "In our tests on 74 crystals, 83 quadrupole couplings of various elements lay typically 10% from the measured ones, and within 25% four times in five, though small ones can be far off."}, "notes": ["The gradients are for atoms at rest. Vzz is the tensor's principal value of largest size. A coupling is the size of eQVzz/h, for the isotope's tabulated quadrupole moment Q (Stone, IAEA, INDC(NDS)-0833, 2021). A site's number counts its element's sites in the structure's order.", "Our tests had no ²H. Where water or a CH₃, NH₃ or NH₄ group turns, a measured coupling is an average, and can be far smaller.", "The remaining notes are on the crystal's structure and ground state.", "In a crystal of molecules, the gap in r²SCAN+rVV10 was typically 35 to 45% narrower than by G₀W₀ in our tests."], "structure": {"cell": {"a": 7.605, "b": 7.216, "c": 11.429, "beta": 101.01}, "sites": [["C", "4e", 0, 0.2234, 0.25], ["C", "8f", 0.1292, 0.33, 0.3398], ["H", "8f", 0.0603, 0.3671, 0.4124], ["H", "8f", 0.1676, 0.4592, 0.3021], ["H", "8f", 0.2467, 0.2474, 0.3762], ["O", "4e", 0, 0.0529, 0.25], ["Br", "8f", 0.1718, 0.1538, 0.9239]], "relaxed_in": "r²SCAN+rVV10", "starting_structure": "a measured one, of the deuterated compound, from the Crystallography Open Database"}, "values": {"sites": {"C1": {"Vzz_1e21_V_per_m2": 6.07, "asymmetry": 0.29}, "C2": {"Vzz_1e21_V_per_m2": 0.82, "asymmetry": 0.79}, "H1": {"Vzz_1e21_V_per_m2": 2.76, "asymmetry": 0.02, "isotope": "2H", "quadrupole_coupling_size_MHz": 0.19, "highest_NQR_line_MHz": 0.144}, "H2": {"Vzz_1e21_V_per_m2": 2.79, "asymmetry": 0.04, "isotope": "2H", "quadrupole_coupling_size_MHz": 0.193, "highest_NQR_line_MHz": 0.147}, "H3": {"Vzz_1e21_V_per_m2": 2.82, "asymmetry": 0.03, "isotope": "2H", "quadrupole_coupling_size_MHz": 0.195, "highest_NQR_line_MHz": 0.148}, "O": {"Vzz_1e21_V_per_m2": -13.6, "asymmetry": 0.14, "isotope": "17O", "quadrupole_coupling_size_MHz": 8.42, "highest_NQR_line_MHz": 2.52}, "Br": {"Vzz_1e21_V_per_m2": 98.9, "asymmetry": 0.02, "Vzz_axis": "along its bonds to Br and O", "isotope": "79Br", "quadrupole_coupling_size_MHz": 738, "highest_NQR_line_MHz": 369}}}, "ground_state": {"method": "r²SCAN+rVV10", "program": "dft", "energy_above_hull_meV_per_atom": 156, "magnetic_order": "none"}, "notes_on_the_results": {"notes": ["Among the atoms of Br, Vzz lies along 2 different directions.", "By Löwdin's projections, Br's p orbital along the axis of Vzz holds 1.10 electrons, and the two across it 1.98 each on average. These counts move charge from anions to cations, so they compare only between sites with like neighbours, and to about 0.03 electron. In our tests such counts followed large changes of a gradient, but not always those of about 10%.", "The remaining notes are on the crystal's structure and ground state.", "Its volume ends 6% smaller than in the measured structure from which it began. The calculation leaves out thermal and zero-point expansion."]}, "run_times": {"this_property": ["r²SCAN+rVV10 single point with electric field gradients (24 atoms, 120 k-points): 4 s on 16 vCPUs (AMD EPYC).", "r²SCAN+rVV10 single point (24 atoms, 120 k-points): 7 s on 16 vCPUs (AMD EPYC).", "Together these used 2.9 vCPU-minutes."]}}